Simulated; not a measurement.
{"formula": "BaNiZn3", "space_group": "Pm-3m", "property": "Bader charges", "method": {"name": "r²SCAN, with Bader's analysis of the density", "program": "our DFT code", "known_error": "In our tests on over 100 crystals, our DFT code's and VASP's mean charges of an element differed by 0.01 e in the median, and by about 0.3 e at most, in perchlorates, where our DFT code's match a calculation with all the electrons."}, "notes": ["A Bader charge is not an oxidation state: in a salt it's usually smaller, and in an alloy it also counts how the atoms share the space.", "Our own script averages the atoms' charges, and gives any maximum of the density on a bond between two like atoms of a non-metal or metalloid to those atoms.", "Electrons between the atoms, as in an electride, count as an atom's unless the density has a maximum there."], "structure": {"cell": {"a": 4.723}, "sites": [["Ba", "1a", 0, 0, 0], ["Ni", "1b", 0.5, 0.5, 0.5], ["Zn", "3c", 0, 0.5, 0.5]], "relaxed_in": "r²SCAN", "starting_structure": "a calculated one from the Alexandria database"}, "values": {"mean_charges_e": {"Ba": 1.2, "Ni": -0.68, "Zn": -0.17}, "mean_basin_volumes_Å3": {"Ba": 26.5, "Ni": 16.8, "Zn": 20.7}}, "ground_state": {"method": "r²SCAN", "program": "our DFT code", "energy_above_hull_meV_per_atom": 35, "magnetic_order": "none"}, "run_times": {"this_property": ["Our DFT code, r²SCAN single point with Bader charges (5 atoms, 864 k-points): 9 s on 4 vCPUs (AMD EPYC)."]}}